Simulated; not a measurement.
{"formula": "C5H10ErNO8", "space_group": "P2_1", "property": "surface energy and band edges", "of": {"face": "(0 0 1)", "termination": "HO (out of CHO), with H at 0.44 Å, C (out of CHO) at 0.57 Å and H at 0.82 Å beneath it as cut"}, "method": {"name": "r²SCAN+rVV10 on a slab, with HSE06 for the band edges that are marked so", "program": "our DFT code", "known_error": "In our tests on ten faces, ionisation energies were on average 0.4 eV off in HSE06 and 0.8 in r²SCAN, and up to 1.1 and 1.7 too low (MgO), and seven faces' affinities 0.3 and 0.4 eV off on average, and up to 0.9 and 1.2; the surface energy is untested."}, "notes": ["The band edges are the crystal's own, and leave out the face's states in the gap.", "The cut isn't flat, but goes round some atoms.", "The cut breaks 4.1 Er–O (2.37 Å) bonds per nm², for the two new faces together.", "The band edges leave out the 4f levels of Er, which may really lie in the gap and set the ionisation energy or the affinity.", "The slab is bare and stoichiometric. A learned potential (PET-OMat) chose its cut and starting positions, from which r²SCAN+rVV10 relaxed it, with its middle held. A reconstruction may have been missed.", "The remaining notes are on the crystal's structure and ground state.", "Er is calculated as trivalent, with its 4f electrons held in the core, so their moment and levels are left out. Its PAW file is pslibrary's, regenerated with an added f projector that was set by agreement with VASP.", "The gap in r²SCAN+rVV10 is usually too narrow, but the 4f levels that are left out, above all Pr's and Tb's, can really lie inside a wide gap, and make the real one narrower still."], "values": {"surface_energy_J_per_m2": 0.27, "ionisation_energy_eV": 7.01, "electron_affinity_eV": 1.93, "ionisation_energy_hse06_eV": 7.81, "electron_affinity_hse06_eV": 1.38, "gap_at_face_eV": 4.8, "filled_surface_states_above_valence_top_eV": 0.27, "tensile_surface_stress_averaged_over_directions_N_per_m": 0.6, "outer_atoms_move_out_from_slab_middle_A": {"O": -0.41, "H": 0.56}}, "structure": {"cell": {"a": 6.555, "b": 7.526, "c": 9.041, "beta": 100.54}, "sites": [["N", "2a", 0.158, -0.0062, 0.1934], ["H", "2a", 0.0654, 0.3958, 0.9852], ["H", "2a", 0.0907, 0.625, 0.9425], ["H", "2a", 0.0625, 0.7916, 0.433], ["H", "2a", 0.1638, 0.4581, 0.8221], ["H", "2a", 0.1582, 0.0558, 0.2967], ["H", "2a", 0.1718, 0.4011, 0.2697], ["H", "2a", 0.2112, 0.8646, 0.2153], ["H", "2a", 0.2574, 0.0578, 0.1348], ["H", "2a", 0.4186, 0.5914, 0.6051], ["H", "2a", 0.3963, 0.8201, 0.0324], ["Er", "2a", 0.3392, 0.0402, 0.7062], ["C", "2a", 0.0279, 0.7343, 0.5371], ["C", "2a", 0.056, 0.4932, 0.8955], ["C", "2a", 0.1511, 0.5437, 0.2457], ["C", "2a", 0.433, 0.4478, 0.5848], ["C", "2a", 0.4957, 0.2526, 0.0285], ["O", "2a", 0.0282, 0.1079, 0.7759], ["O", "2a", 0.112, 0.1164, 0.4756], ["O", "2a", 0.1279, 0.7892, 0.6597], ["O", "2a", 0.311, 0.6347, 0.2407], ["O", "2a", 0.3609, 0.3438, 0.6711], ["O", "2a", 0.3887, 0.1279, 0.9618], ["O", "2a", 0.4777, 0.9006, 0.5209], ["O", "2a", 0.4854, 0.3047, 0.1587]], "relaxed_in": "r²SCAN+rVV10", "starting_structure": "a measured one from the Crystallography Open Database", "slab": {"atoms": 150, "thickness_A": 26.7, "surface_cell": {"a": 6.55, "b": 7.53, "gamma": 90.0}}}, "ground_state": {"method": "r²SCAN+rVV10", "program": "our DFT code", "energy_above_hull_meV_per_atom": 120, "magnetic_order_without_4f_moments": "none"}, "run_times": {"this_property": ["The learned potential PET-OMat, first guess at the structure, which DFT may not use (50 atoms): 19 s on 4 vCPUs (AMD EPYC).", "The learned potential PET-OMat, screening and relaxations of candidate slabs, 6 runs: from 8 s (at most 128 atoms) to 24 min (at most 200 atoms, 8 faces) on 16 vCPUs, summing to 66 min.", "Our DFT code, r²SCAN+rVV10 relaxation in a fixed cell, 6 runs (cell with vacuum): from 41 s (100 atoms, 9 k-points, 9 steps) to 3.9 min (150 atoms, 6 k-points, 13 steps) on 16 vCPUs, summing to 15 min.", "Our DFT code, r²SCAN+rVV10 single point, 12 runs: from 8 s (50 atoms, 30 k-points) to 94 s (250 atoms, 6 k-points, cell with vacuum) on 16 vCPUs, summing to 6.4 min.", "Our DFT code, r²SCAN+rVV10 single point with band energies, 4 runs: from 9 s (50 atoms, 24 k-points, bands at 1 k-point) to 5.0 min (250 atoms, 6 k-points, bands at 14 k-points, cell with vacuum) on 16 vCPUs (AMD EPYC), summing to 9.0 min.", "Our DFT code, r²SCAN+rVV10 single point with band energies (50 atoms, 12 k-points, bands at 1 k-point): 15 s on 4 vCPUs (AMD EPYC).", "Our DFT code, HSE06 single point with band energies (50 atoms, 12 k-points, bands at 2 k-points): 2.7 min on 16 vCPUs (AMD EPYC).", "Our DFT code, HSE06 single point (100 atoms, 4 k-points, cell with vacuum): 41 min on 16 vCPUs (AMD EPYC).", "Our DFT code, HSE06 single point, 2 runs (150 atoms, 2 k-points, cell with vacuum): 29 to 38 min each on 32 vCPUs (AMD EPYC).", "Together these used 73 vCPU-hours.", "These runs were for 3 cuts of its faces together."]}}